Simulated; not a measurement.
{"formula": "PbVO2(SeO3)F", "space_group": "Pbca", "property": "relaxed structure and ground state", "method": {"name": "BLYP", "program": "dft", "in_general": "The crystal is relaxed with density functional theory in a plane-wave PAW code, using BLYP, a GGA functional, with spin. DFT starts from a learned potential's guess (PET-MAD or PET-OMat) where that lies near the starting structure, and from the starting structure too where the guess goes far. A few collinear magnetic orders are tried wherever a moment survives, and the relaxation keeps the starting symmetry unless such an order lowers it. All this is at 0 K, for perfectly ordered crystals, without zero-point energy, spin–orbit coupling, a Hubbard U or long-range dispersion forces.", "caveats": ["Spin–orbit coupling, which is left out, may narrow this gap. In our tests on 186 insulators with lead, pooled over methods from PBE and r²SCAN to hybrids and G₀W₀, it took 0.3 eV off the gap in the median, and up to 1.4."]}, "values": {"volume_Å3_per_atom": 16.1, "density_g_per_cm3": 5.0, "formation_energy_eV_per_atom": -1.774, "band_gap_eV": 2.86, "least_direct_gap_eV": 2.86, "magnetic_order": "none"}, "structure": {"cell": {"a": 8.43, "b": 13.509, "c": 10.182}, "sites": [["Pb", "8c", 0.1456, 0.1655, 0.2388], ["V", "8c", 0.0885, 0.5961, 0.9497], ["Se", "8c", 0.1856, 0.5926, 0.5552], ["O", "8c", 0.0526, 0.0121, 0.3725], ["O", "8c", 0.1401, 0.6132, 0.3946], ["O", "8c", 0.1268, 0.1519, 0.5687], ["O", "8c", 0.1879, 0.6643, 0.8463], ["O", "8c", 0.2347, 0.0359, 0.0587], ["F", "8c", 0.1002, 0.6934, 0.1061]], "relaxed_in": "BLYP", "starting_structure": "a measured one from the Crystallography Open Database", "before_relaxation": {"space_group": "Pbca", "cell": {"a": 8.147, "b": 13.026, "c": 9.812}, "sites": [["Pb", "8c", 0.142, 0.1733, 0.2343], ["V", "8c", 0.0827, 0.5972, 0.9502], ["Se", "8c", 0.1724, 0.5891, 0.55], ["O", "8c", 0.0449, 0.0155, 0.3717], ["O", "8c", 0.1336, 0.6076, 0.3845], ["O", "8c", 0.1411, 0.152, 0.5681], ["O", "8c", 0.1766, 0.6664, 0.8364], ["O", "8c", 0.2279, 0.04, 0.054], ["F", "8c", 0.0977, 0.7014, 0.0997]]}}, "measured": ["Measured at an unlisted temperature: a = 8.147 Å, b = 13.026 Å and c = 9.812 Å (Cao et al., Inorganic Chemistry, 2014; COD 4340647). The relaxed volume is 11.4% larger. In the measured cell, the relaxed fractional coordinates put every atom within 0.14 Å of its measured place."], "notes_on_the_results": {"notes": ["Relaxed PbVO₂(SeO₃)F: space group Pbca, 72 atoms in the primitive cell, 16.10 Å³ per atom, 5.00 g/cm³", "Neighbours: Pb has 6 O at 2.51 to 3.02 Å and 2 F at 2.56 and 2.63 Å [1 more O at 3.37 Å]. V has 5 O (2 at 1.63 to 1.69, 2 at 1.97 to 2.03 and 1 at 2.44 Å, the nearest two 106° apart) and 1 F at 2.07 Å [VO₅F octahedron, uneven bonds, angles 75 to 106°]. Se has 3 O (1 at 1.70 and 2 at 1.78 Å) [SeO₃ trigonal pyramid]. O1 has 2 V at 1.69 and 2.44 Å and 1 Pb at 2.60 Å. O2 has 1 Se at 1.70 Å and 2 Pb at 2.51 and 2.85 Å. O3 has 1 Se at 1.78 Å, 1 V at 1.97 Å (Se–O–V 130°) and 1 Pb at 3.02 Å. O4 has 1 V at 1.63 Å and 1 Pb at 2.91 Å (V–O–Pb 160°). O5 has 1 Se at 1.78 Å, 1 V at 2.03 Å (Se–O–V 123°) and 1 Pb at 2.64 Å. F has 1 V at 2.07 Å and 2 Pb at 2.56 and 2.63 Å. The shortest V–V distance is 3.17 Å and Pb–V 3.82 Å.", "The strongest bonds, judged by their lengths, form layers, and the shortest contact between those is Pb–O at 2.91 Å.", "Formation energy: −1.774 eV per atom, from fcc Pb (space group Fm-3m), bcc V (space group Im-3m), trigonal Se (space group P3_121), O₂ molecules and F₂ molecules.", "Magnetism: no moments survive from a start with parallel spins.", "Band gap (BLYP): 2.86 eV, direct, at Γ. Spin–orbit coupling, which is left out, may narrow this gap. In our tests on 186 insulators with lead, pooled over methods from PBE and r²SCAN to hybrids and G₀W₀, it took 0.3 eV off the gap in the median, and up to 1.4."]}, "run_times": {"this_calculation": ["The learned potential PET-OMat, first guess at the structure, which DFT may not use (72 atoms): 13 s on 4 vCPUs (Intel Xeon).", "BLYP single point (72 atoms, 12 k-points, spin-polarised): 33 s on 16 vCPUs (Intel Xeon).", "BLYP relaxation, 2 runs (72 atoms): 53 s (36 k-points, 2 steps) and 74 s (12 k-points, 12 steps) on 16 vCPUs (Intel Xeon).", "BLYP single point with band energies, 2 runs (72 atoms, 12 k-points): 34 s (bands at 11 k-points) and 51 s (bands at 28 k-points) on 16 vCPUs (Intel Xeon).", "Together these used 66 vCPU-minutes."]}}